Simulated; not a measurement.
{"formula": "BaGa2I8", "space_group": "C2/m", "property": "refractive index and optical absorption", "method": {"name": "r²SCAN+rVV10 by independent particles, moved to HSE06's gap, without excitons, local fields, phonons or spin–orbit coupling", "program": "dft", "known_error": "In our tests on 54 crystals with direct gaps over 1.2 eV, it missed the refractive index measured below the gap by 3% on average, while Abbe numbers were about a quarter too high, and absorption near the edge was often only half the measured."}, "notes": ["Local fields would lower the index and the absorption most for light polarised perpendicular to its chains. If p, d or f levels of I form a band edge, spin–orbit coupling mixes them, which can brighten a weak or forbidden transition, though not one that parity forbids, and can shrink the spread between polarisations.", "The onsets share the error of HSE06's gap. In our tests on 31 oxides and halides of Zn, Cd, Ga, In, Ge, Sn or Sb, HSE06's gap was nearly always narrower than the measured one, by 0.55 eV on average.", "The remaining notes are on the crystal's structure and ground state.", "The gap of a halide in r²SCAN+rVV10 is typically 25 to 35% too narrow, by our tests.", "With spin–orbit coupling a gap in r²SCAN+rVV10 is usually too narrow, so it needn't be nearer the real one than the gap without."], "caution": "Some of these results are doubtful; see the notes after them.", "values": {"refractive_index_at_long_wavelengths": 2.05, "electronic_permittivity": 4.21, "refractive_index_at_589_nm": 2.15, "refractive_index_at_589_nm_by_polarisation": {"along b": 2.12, "at 39° from c": 2.14, "at 21° from a": 2.19}, "birefringence_at_long_wavelengths": 0.064, "birefringence_at_589_nm": 0.074, "abbe_number": 13, "onset_of_direct_absorption_at_1_per_μm_eV": 3.09, "onset_above_band_gap_eV": 0.17, "onset_of_direct_absorption_at_10_per_μm_eV": 3.61, "direct_absorption_at_589_nm_per_μm": 0, "efficiency_of_an_ideal_solar_cell_0.5_μm_thick_by_direct_absorption_percent": 3.7}, "structure": {"cell": {"a": 14.534, "b": 8.208, "c": 8.427, "beta": 107.69}, "sites": [["Ba", "2a", 0, 0, 0], ["Ga", "4i", 0.1994, 0, 0.6873], ["I", "4i", 0.1816, 0, 0.3734], ["I", "4i", 0.3827, 0, 0.8155], ["I", "8j", 0.1165, 0.2464, 0.771]], "relaxed_in": "r²SCAN+rVV10", "starting_structure": "a calculated one from the Open Quantum Materials Database"}, "ground_state": {"method": "r²SCAN+rVV10", "program": "dft", "energy_above_hull_meV_per_atom": 38, "magnetic_order": "none"}, "notes_on_the_results": {"notes": ["Every transition is moved up by 0.57 eV, which makes the least direct gap 2.97 eV, as in HSE06. The band gap in HSE06 is 2.91 eV, and without phonons nothing is absorbed between the two.", "The transition across r²SCAN+rVV10's least direct gap, at Γ, is weak: its Kane energy 2|p|²/m is 0.69 eV, as a mean over polarisations. The first transition at that point whose mean Kane energy is 1 eV or more lies 0.16 eV higher.", "Some polarisation reaches 1 per μm at 3.01 eV, and at 3.17 eV all of them do, a spread of 0.16 eV. The first polarisation lies along b and the last at 24° from a, 90° apart.", "Up to 10 eV, the mean ε₂, smoothed by 0.1 eV, has peaks of 2.7 at 4.0 eV, 7.4 at 6.3 eV and 5.7 at 8.5 eV.", "Sunlight (AM1.5G) offers 2.4 mA/cm² above the band gap of 2.91 eV, of which a film 500 nm thick on a mirror, with no reflection at its front, absorbs 1.5 by direct transitions. With only the radiative loss of a perfect absorber with that gap, a film's efficiency would be 3.7%.", "Spin–orbit coupling, which is left out, narrows the least direct gap by 0.29 eV, and may move the onsets by as much. The Abbe number would be lower, with the edge so near to blue light.", "The remaining notes are on the crystal's structure and ground state.", "The crystal's relaxation moved far from the starting structure.", "The crystal lies 38 meV per atom above another structure of this formula, one built by analogy with a form of BaAl₂Cl₈, in space group P2/c."]}, "run_times": {"this_property": ["HSE06 single point with band energies (11 atoms, 3×3×3 k-mesh, bands at 7 k-points): 31 s on 16 vCPUs (Intel Xeon).", "r²SCAN+rVV10 single point with independent-particle optics (11 atoms, 48 k-points, 24-point k-mesh for the optics, 170 bands, k·p interpolation between the k-points): 5.1 min on 4 vCPUs (Intel Xeon).", "r²SCAN+rVV10 single point with independent-particle optics (11 atoms, 48 k-points, 1 k-point for the optics, 31 empty bands): 1.8 min on 4 vCPUs (Intel Xeon).", "Together these used 36 vCPU-minutes."]}}